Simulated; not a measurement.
{"formula": "LaPt", "space_group": "Cmcm", "property": "surface energy and work function", "of": {"face": "(0 1 0)", "termination": "La, with Pt at 0.48 Å beneath it as cut"}, "method": {"name": "r²SCAN on a slab", "program": "dft", "known_error": "In our r²SCAN tests, work functions were 0.2 eV too low on average and up to 0.7 (37 faces of 16 crystals), and five elements' mean surface energies within 21% of measurement; compounds' are untested."}, "notes": ["The surface stress is rough: in our test on one face of a metal, it went from 0.8 to 1.9 N/m with the mesh and the thickness.", "The cut breaks 22.1 La–La (3.96 Å) and 11.0 La–Pt (3.05 Å) bonds per nm², for the two new faces together.", "The slab is bare and stoichiometric. A learned potential (PET-OMat) chose its cut and starting positions, from which r²SCAN relaxed it. A reconstruction may have been missed, and no other thickness was tried.", "The values leave out spin–orbit coupling."], "structure": {"cell": {"a": 3.987, "b": 11.176, "c": 4.541}, "sites": [["La", "4c", 0, 0.1352, 0.25], ["Pt", "4c", 0, 0.4081, 0.25]], "relaxed_in": "r²SCAN", "starting_structure": "a calculated one from the Materials Project", "slab": {"atoms": 12, "thickness_A": 16.8, "surface_cell": {"a": 3.99, "b": 4.54, "gamma": 90.0}}}, "values": {"surface_energy_J_per_m2": 0.83, "work_function_eV": 2.48, "tensile_surface_stress_averaged_over_directions_N_per_m": 1.8, "outer_atoms_move_out_from_slab_middle_A": {"La": -0.05}}, "ground_state": {"method": "r²SCAN", "program": "dft", "energy_above_hull_meV_per_atom": 0, "magnetic_order": "none"}, "notes_on_the_results": {"notes": ["Another cut of this face gives 0.87 J/m²."]}, "run_times": {"this_property": ["The learned potential PET-OMat, first guess at the structure, which DFT may not use (4 atoms): 9 s on 4 vCPUs (AMD EPYC).", "The learned potential PET-OMat, screening and relaxations of candidate slabs, 3 runs (at most 112 atoms): from 23 s (1 face) to 1.9 min (13 faces) on 16 vCPUs, summing to 2.8 min.", "r²SCAN relaxation in a fixed cell, 6 runs (cell with vacuum): from 16 s (12 atoms, 80 k-points, 4 steps) to 92 s (24 atoms, 35 k-points, 4 steps) on 16 vCPUs, summing to 4.2 min.", "r²SCAN single point, 7 runs: from 15 s (8 atoms, 1,050 k-points) to 2.6 min (24 atoms, 70 k-points, cell with vacuum) on 16 vCPUs, summing to 5.6 min.", "r²SCAN single point, 3 runs (4 atoms): from 22 s (2,940 k-points) to 40 s (2,016 k-points) on 4 vCPUs (AMD EPYC), summing to 92 s.", "Together these used 3.5 vCPU-hours.", "These runs were for 6 cuts of its faces together."]}}